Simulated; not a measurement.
{"material": "amorphous SiO₂/largely crystalline HfO₂ with an oxide layer of 75% Ta and 25% In", "family": "dipole layers between amorphous silica and largely crystalline hafnia", "design": {"dopant": "In", "codopant": "Ta", "share": 75}, "added_cations_1e14_per_cm2": {"In": 1.81, "Ta": 5.44}, "method": "Learned potentials made this structure. NEP89 quenched the two films, and PET-MAD relaxed them, and then, with every mass set to 25 u, melted the middle of the stack at 5000 K, held it at 3200 K for 4.5 ps, cooled it to 1400 K in 9 ps and then to 100 K, and relaxed it. r²SCAN at 500 eV (PAW, Γ point, dipole correction) then relaxed it for up to 12 steps, towards 0.12 eV/Å. Atoms tagged 0 stayed where the potentials put them, and those tagged 2 moved as one body. The undoped stacks' and crystalline oxides' values were calculated beforehand in the DFT code, with the same PAW files. A threshold shift is the vacuum step of a blank, which is the same stack with a layer of HfO₂, less this stack's.", "check_against_measurements": "This method missed its check: for six elements, differences between mean shifts were 0.32 V off, where 0.25 was allowed and predicting no change gives 0.44. That supports a large change's direction, and not its size. The other quantities are unchecked. No measured shift was compared for In.", "limits": "There is no silicon channel, gate metal or fixed charge, and the layer was put at the interface by hand. The potentials have no explicit long-range electrostatics. PET-MAD's energies favour large dipoles more than r²SCAN's do, so it probably exaggerates differences between layers. The slab's free faces can set its gap. The melt's height is fixed by an assumed volume for each oxide, which the added thickness mostly repeats.", "note": "This is one small glass. Its step scatters from glass to glass by 0.6 to 1.2 V, depending on the layer, so only the mean of many is a prediction. A state's shares are as the DFT code divides it among the atoms, and another division would give other shares.", "zero_of_the_shifts": "The blank only adds HfO₂ to HfO₂, which should shift nothing, yet its vacuum step lies 0.26 ± 0.05 V from that of the stack with no layer, for an unknown cause. So the zero of these shifts is unsure by about that much, and those from the blank were mostly more negative than the measured ones. This layer's mean shift is negative from the blank and positive from the stack with no layer, so the calculation doesn't show which way it moves a threshold.", "threshold_shift_of_all_cells_V": {"mean": -0.148, "standard_error": 0.063, "cells": 125, "mean_from_the_stack_with_no_layer": 0.108}, "r2SCAN": {"vacuum_step_hafnia_less_silica_eV": -0.641, "slab_gap_eV": 3.236, "highest_filled_state_shares": {"Si": 0.0, "O": 0.95, "Hf": 0.05, "Ta": 0.0, "In": 0.0}, "lowest_empty_state_shares": {"Si": 0.02, "O": 0.47, "Hf": 0.04, "Ta": 0.09, "In": 0.37}, "threshold_shift_V": -1.501, "largest_force_left_eV_per_angstrom": 0.075, "dopants": {"In": {"effective_coordination_number": 4.76, "oxygen_bond_angstrom": 2.126, "share_of_its_oxygens_on_Si": 0.44, "share_of_its_oxygens_on_Hf": 0.33}, "Ta": {"effective_coordination_number": 5.08, "oxygen_bond_angstrom": 1.933, "share_of_its_oxygens_on_Si": 0.22, "share_of_its_oxygens_on_Hf": 0.67}}, "Si_O_Si_bridges": 43, "oxygens_on_one_Si": 10, "O_O_bonds": 0}, "structure_from_the_learned_potentials": {"cell_angstrom": [10.5, 10.5, 30.0], "elements": "Si Si O O O Si O Si Si O O Si O O Si O O O O O O Si O O Si Si Si Si O O O Si O O O O Si O Si O O O O O Si O O O Si O O Si O Si O O Si O O O Si O Si O O O O O Si O Si O Hf O Hf O O O O O O O O O Hf Hf Hf Hf O O O O O O O Hf Hf Hf O O O O O Hf Hf O O O O Hf O Hf O O O Hf O Hf Hf O Hf O O Hf O O O O Hf Hf Hf O Hf O O O O O Hf O Hf O O O O O O O Ta O O O O O In Ta O In O O Ta O O Ta Ta O Ta O O O", "tags": "11010011101110000100101101000010011000100000001101111100010111110011101111111111112121212122211211222122222122221212212212121221212111212111122211111111111111111111111111", "positions_angstrom": [[7.919, 4.073, 10.776], [5.773, 7.536, 9.766], [6.332, 1.3, 5.435], [4.873, 1.695, 11.988], [5.314, 8.679, 8.642], [4.929, 1.329, 6.289], [9.252, 1.102, 9.763], [10.222, 2.248, 10.42], [2.757, 0.868, 15.062], [9.841, 3.925, 7.162], [6.425, 3.486, 10.921], [6.476, 2.586, 14.88], [10.364, 2.374, 13.848], [1.359, 10.039, 5.682], [8.41, 9.022, 7.629], [3.289, 8.158, 5.862], [5.456, 6.79, 6.658], [9.222, 3.234, 11.305], [3.045, 9.826, 7.875], [9.927, 9.384, 7.2], [4.515, 6.646, 10.232], [8.284, 3.799, 7.624], [1.61, 3.861, 12.513], [9.738, 3.828, 16.706], [10.483, 0.13, 6.327], [7.196, 6.752, 12.226], [7.74, 1.018, 6.209], [6.879, 6.454, 7.353], [4.402, 2.863, 6.369], [0.426, 1.409, 7.197], [2.369, 1.636, 13.703], [3.821, 6.833, 6.641], [3.861, 0.31, 5.598], [4.205, 4.215, 12.232], [6.478, 3.25, 13.401], [8.003, 7.577, 7.024], [0.567, 2.962, 7.588], [3.082, 6.84, 8.119], [1.153, 2.363, 12.902], [7.867, 2.301, 7.196], [8.279, 9.181, 9.221], [9.19, 0.723, 5.456], [6.716, 6.516, 8.972], [3.444, 5.372, 6.015], [4.472, 10.071, 8.648], [1.948, 3.514, 7.014], [5.789, 1.145, 14.848], [4.382, 10.341, 10.275], [2.856, 9.693, 6.244], [7.952, 5.53, 11.457], [0.772, 1.625, 11.492], [3.458, 5.8, 9.34], [6.589, 7.852, 11.142], [5.296, 10.134, 14.495], [8.104, 3.951, 9.216], [0.556, 2.949, 9.206], [3.469, 4.04, 6.964], [3.686, 10.112, 14.684], [7.447, 10.14, 6.991], [7.974, 2.535, 15.431], [5.433, 3.196, 12.139], [5.512, 9.856, 12.88], [2.742, 4.943, 12.111], [2.628, 6.131, 13.194], [3.98, 4.497, 8.469], [5.157, 0.792, 7.822], [2.453, 5.327, 10.527], [6.875, 0.34, 10.798], [5.404, 0.254, 11.492], [7.414, 4.981, 6.928], [8.352, 10.379, 10.324], [9.137, 9.905, 11.663], [9.647, 5.946, 20.33], [5.791, 9.213, 15.813], [7.566, 1.737, 20.339], [8.131, 5.516, 15.428], [7.407, 0.924, 17.663], [7.903, 5.229, 20.453], [6.178, 6.305, 17.342], [9.306, 8.068, 16.378], [2.885, 5.402, 20.481], [8.774, 0.064, 20.161], [2.344, 9.594, 24.556], [0.768, 7.032, 19.522], [2.342, 2.91, 23.031], [2.212, 6.302, 15.138], [5.841, 8.158, 23.036], [7.409, 9.091, 20.176], [4.092, 6.755, 22.55], [5.923, 2.903, 20.897], [9.344, 9.59, 24.561], [7.592, 9.277, 22.744], [2.341, 1.533, 24.503], [4.202, 6.947, 15.654], [7.921, 3.103, 18.686], [4.094, 0.244, 24.128], [7.71, 9.768, 16.665], [6.901, 4.954, 18.801], [2.342, 6.784, 24.506], [0.592, 9.277, 22.741], [0.595, 6.756, 22.55], [2.724, 3.82, 18.345], [0.592, 4.027, 22.738], [5.842, 2.91, 23.031], [7.593, 0.243, 24.129], [2.34, 4.342, 24.557], [7.591, 6.757, 22.55], [2.373, 2.905, 20.956], [4.091, 1.506, 22.547], [7.593, 5.493, 24.13], [0.595, 1.505, 22.545], [9.343, 2.909, 23.03], [1.747, 8.111, 15.896], [5.844, 4.338, 24.56], [6.132, 0.158, 20.471], [4.092, 5.494, 24.132], [7.594, 1.505, 22.546], [4.12, 7.061, 20.361], [0.593, 5.493, 24.128], [9.343, 6.78, 24.504], [0.678, 9.015, 20.162], [4.093, 4.028, 22.743], [3.575, 1.768, 16.163], [9.343, 8.159, 23.035], [10.43, 1.836, 18.49], [4.096, 9.28, 22.739], [9.342, 1.529, 24.499], [0.096, 9.294, 14.262], [2.344, 8.16, 23.034], [4.001, 0.032, 20.311], [0.593, 0.244, 24.127], [0.165, 5.728, 14.824], [4.162, 3.607, 20.106], [9.477, 0.301, 16.476], [5.842, 9.588, 24.565], [5.279, 3.676, 18.239], [9.343, 4.34, 24.558], [5.329, 5.454, 19.987], [4.903, 7.856, 17.333], [8.449, 7.457, 13.02], [0.674, 2.089, 20.334], [5.844, 1.528, 24.498], [7.593, 4.028, 22.741], [5.84, 6.779, 24.506], [4.023, 1.633, 19.352], [2.494, 8.342, 20.915], [3.444, 6.712, 18.352], [1.708, 0.277, 20.323], [9.026, 9.192, 13.389], [9.293, 8.057, 20.792], [7.806, 9.918, 14.526], [4.287, 9.02, 18.981], [6.086, 6.293, 13.257], [9.323, 2.632, 20.97], [5.985, 5.807, 15.208], [9.009, 2.161, 17.332], [5.832, 8.032, 20.951], [9.448, 3.963, 14.58], [0.419, 4.477, 19.705], [7.004, 8.688, 18.249], [1.816, 5.547, 18.861], [3.03, 4.548, 15.749], [1.004, 5.919, 17.114], [9.611, 6.144, 16.526], [3.924, 3.424, 16.888], [5.579, 3.712, 15.685], [0.498, 9.413, 16.351], [8.901, 5.989, 18.306], [1.516, 0.433, 15.954], [0.575, 9.311, 18.222]]}, "structure_after_r2SCAN": {"cell_angstrom": [10.5, 10.5, 30.0], "elements": "Si Si O O O Si O Si Si O O Si O O Si O O O O O O Si O O Si Si Si Si O O O Si O O O O Si O Si O O O O O Si O O O Si O O Si O Si O O Si O O O Si O Si O O O O O Si O Si O Hf O Hf O O O O O O O O O Hf Hf Hf Hf O O O O O O O Hf Hf Hf O O O O O Hf Hf O O O O Hf O Hf O O O Hf O Hf Hf O Hf O O Hf O O O O Hf Hf Hf O Hf O O O O O Hf O Hf O O O O O O O Ta O O O O O In Ta O In O O Ta O O Ta Ta O Ta O O O", "tags": "11010011101110000100101101000010011000100000001101111100010111110011101111111111112121212122211211222122222122221212212212121221212111212111122211111111111111111111111111", "positions_angstrom": [[7.854, 4.109, 10.763], [5.758, 7.53, 9.757], [6.332, 1.3, 5.435], [4.81, 1.758, 11.877], [5.314, 8.679, 8.642], [4.929, 1.329, 6.289], [9.186, 1.138, 9.699], [10.152, 2.266, 10.391], [2.632, 0.913, 14.986], [9.841, 3.925, 7.162], [6.318, 3.616, 10.842], [6.318, 2.657, 14.788], [10.274, 2.435, 13.84], [1.359, 10.039, 5.682], [8.41, 9.022, 7.629], [3.289, 8.158, 5.862], [5.456, 6.79, 6.658], [9.129, 3.226, 11.298], [3.045, 9.826, 7.875], [9.927, 9.384, 7.2], [4.514, 6.623, 10.223], [8.284, 3.799, 7.624], [1.461, 3.907, 12.417], [9.569, 3.906, 16.587], [10.483, 0.13, 6.327], [7.138, 6.772, 12.213], [7.74, 1.018, 6.209], [6.879, 6.454, 7.353], [4.402, 2.863, 6.369], [0.426, 1.409, 7.197], [2.278, 1.718, 13.641], [3.821, 6.833, 6.641], [3.861, 0.31, 5.598], [4.062, 4.245, 12.172], [6.361, 3.317, 13.309], [8.003, 7.577, 7.024], [0.567, 2.962, 7.588], [3.082, 6.84, 8.119], [1.037, 2.414, 12.864], [7.867, 2.301, 7.196], [8.279, 9.181, 9.221], [9.19, 0.723, 5.456], [6.716, 6.516, 8.972], [3.444, 5.372, 6.015], [4.472, 10.071, 8.648], [1.948, 3.514, 7.014], [5.636, 1.214, 14.749], [4.303, 10.344, 10.25], [2.856, 9.693, 6.244], [7.936, 5.55, 11.474], [0.668, 1.629, 11.479], [3.443, 5.802, 9.331], [6.571, 7.879, 11.119], [5.17, 10.195, 14.408], [8.104, 3.951, 9.216], [0.556, 2.949, 9.206], [3.469, 4.04, 6.964], [3.554, 10.163, 14.568], [7.447, 10.14, 6.991], [7.822, 2.605, 15.323], [5.322, 3.272, 12.047], [5.423, 9.909, 12.801], [2.606, 4.983, 12.049], [2.474, 6.181, 13.111], [3.98, 4.497, 8.469], [5.157, 0.792, 7.822], [2.368, 5.381, 10.464], [6.792, 0.382, 10.691], [5.337, 0.307, 11.426], [7.414, 4.981, 6.928], [8.289, 10.421, 10.278], [9.027, 9.979, 11.644], [9.428, 6.01, 20.211], [5.63, 9.268, 15.723], [7.346, 1.81, 20.211], [7.949, 5.584, 15.328], [7.202, 1.012, 17.543], [7.69, 5.285, 20.338], [5.966, 6.384, 17.248], [9.166, 8.122, 16.277], [2.662, 5.472, 20.364], [8.561, 0.143, 20.031], [2.11, 9.649, 24.43], [0.548, 7.097, 19.401], [2.108, 2.965, 22.905], [2.035, 6.36, 15.051], [5.607, 8.214, 22.911], [7.199, 9.166, 20.093], [3.858, 6.811, 22.425], [5.703, 2.971, 20.768], [9.109, 9.645, 24.435], [7.358, 9.333, 22.618], [2.107, 1.589, 24.377], [4.024, 7.015, 15.532], [7.726, 3.182, 18.55], [3.86, 0.3, 24.002], [7.535, 9.848, 16.598], [6.691, 5.024, 18.693], [2.108, 6.84, 24.38], [0.358, 9.332, 22.615], [0.361, 6.812, 22.424], [2.519, 3.894, 18.229], [0.358, 4.083, 22.612], [5.608, 2.966, 22.905], [7.359, 0.298, 24.003], [2.106, 4.398, 24.432], [7.356, 6.813, 22.424], [2.147, 2.971, 20.83], [3.857, 1.562, 22.421], [7.359, 5.549, 24.004], [0.361, 1.561, 22.419], [9.108, 2.965, 22.905], [1.607, 8.185, 15.829], [5.61, 4.394, 24.434], [5.916, 0.233, 20.351], [3.858, 5.549, 24.006], [7.36, 1.561, 22.42], [3.906, 7.126, 20.245], [0.359, 5.548, 24.003], [9.109, 6.836, 24.378], [0.466, 9.07, 20.066], [3.859, 4.083, 22.617], [3.455, 1.793, 16.091], [9.108, 8.215, 22.909], [10.248, 1.921, 18.373], [3.861, 9.335, 22.614], [9.108, 1.585, 24.374], [-0.036, 9.374, 14.196], [2.109, 8.216, 22.908], [3.79, 0.117, 20.169], [0.359, 0.3, 24.001], [-0.008, 5.789, 14.704], [3.94, 3.681, 20.001], [9.302, 0.366, 16.398], [5.608, 9.643, 24.439], [5.084, 3.752, 18.135], [9.109, 4.396, 24.432], [5.109, 5.521, 19.878], [4.681, 7.937, 17.216], [8.339, 7.498, 13.049], [0.453, 2.145, 20.224], [5.609, 1.583, 24.372], [7.359, 4.083, 22.615], [5.606, 6.834, 24.38], [3.803, 1.712, 19.207], [2.273, 8.393, 20.794], [3.231, 6.785, 18.237], [1.494, 0.334, 20.219], [8.885, 9.256, 13.356], [9.07, 8.12, 20.677], [7.64, 9.997, 14.455], [4.068, 9.117, 18.836], [5.973, 6.296, 13.171], [9.096, 2.705, 20.842], [5.802, 5.866, 15.128], [8.832, 2.241, 17.217], [5.598, 8.113, 20.823], [9.281, 4.037, 14.453], [0.206, 4.55, 19.593], [6.835, 8.76, 18.164], [1.602, 5.611, 18.752], [2.865, 4.605, 15.648], [0.826, 5.99, 16.985], [9.423, 6.196, 16.425], [3.74, 3.469, 16.798], [5.406, 3.77, 15.585], [0.342, 9.479, 16.268], [8.684, 6.058, 18.194], [1.38, 0.49, 15.87], [0.4, 9.393, 18.134]]}, "run_times": ["melt and quench of 2 cells with the learned potential PET-MAD, 64 runs (170 atoms): 2,376 to 5,275 s each on 4 vCPUs (AMD EPYC, Intel Xeon).", "r²SCAN relaxation, 128 runs (170 atoms): 103 to 959 s each on 16 vCPUs (AMD EPYC, Intel Xeon).", "HSE06 single point, 4 runs (170 atoms): 453 to 756 s each on 16 vCPUs (AMD EPYC, Intel Xeon)."]}